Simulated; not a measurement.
{"formula": "BiAuSeS", "space_group": "R3m", "property": "phonon spectrum", "method": {"name": "harmonic phonons by finite displacements in r²SCAN+rVV10", "program": "Our DFT code for the forces and phonopy 4.13 for the interpolation, with our own scripts for the force constants and sums", "known_error": "In our tests of r²SCAN, 11 of 136 crystals with a measured structure had an imaginary mode, and in 7 crystals whose lowest mode was at 20i to 73i cm⁻¹, VASP's lay within 9 cm⁻¹ of it."}, "notes": ["The force constants are from frozen waves at 4 distinct wavevectors, on a superlattice that is at least 8 Å across.", "The LO–TO splitting is from Born charges and ε∞ found by perturbation theory in our DFT code with r²SCAN.", "The optical frequencies at Γ are without the shift of the longitudinal modes.", "The zone's boundary is listed only where a wave doubles the cell.", "The dispersion's lines are in the reciprocal axes of the conventional cell, and run from Γ up to the wave that doubles the primitive cell. A point with * is interpolated, which is least sure for the lowest branches, and can make a real mode imaginary. At ζ = 0 the longitudinal modes have their shift for that direction. On a superlattice under 10 Å across, a low mode with * can be off by half or more, as one was in our test of HfVGe.", "A negative frequency is an imaginary one.", "Wavevectors q are in the reciprocal axes of the conventional cell.", "The vibrations are calculated without spin–orbit coupling, which can shift them with such heavy atoms.", "The remaining notes are on the crystal's structure and ground state.", "Without spin–orbit coupling, the gap in r²SCAN+rVV10 of a compound of Pb, Bi or Po can be far wider than the real one, as it is in PbTe and Bi₂Te₃.", "With spin–orbit coupling a gap in r²SCAN+rVV10 is usually too narrow, so it needn't be nearer the real one than the gap without."], "caution": "Some of these results are doubtful; see the notes after them.", "structure": {"cell": {"a": 4.242, "c": 22.924}, "sites": [["Bi", "3a", 0, 0, 0], ["Au", "3a", 0, 0, 0.4933], ["Se", "3a", 0, 0, 0.5974], ["S", "3a", 0, 0, 0.3946]], "relaxed_in": "r²SCAN+rVV10", "starting_structure": "a calculated one from the Alexandria database"}, "values": {"has_imaginary_modes": true, "most_imaginary_frequency_cm-1": -11, "most_imaginary_at": "q = (0, 0, 3/2)", "highest_frequency_cm-1": 383, "optical_frequencies_at_gamma_cm-1": [37, 37, 125, 126, 126, 192, 192, 251, 378], "highest_longitudinal_frequency_at_gamma_cm-1": 383, "frequencies_at_zone_boundary_cm-1": {"q = (0, 0, 3/2)": [-11, -11, 47, 47, 88, 96, 113, 113, 190, 190, 253, 382], "q = (0, 1/2, 1)": [-9, 23, 28, 32, 52, 119, 124, 126, 182, 194, 244, 368], "q = (1/2, 0, 1/2)": [25, 31, 34, 42, 82, 97, 106, 116, 183, 194, 245, 370]}, "dispersion_cm-1": {"(ζ, 0, 0)": {"ζ = 0": [0, 0, 0, 37, 56, 125, 126, 144, 192, 228, 251, 378], "ζ = 3/8*": [28, 32, 34, 38, 82, 106, 114, 118, 182, 200, 246, 371], "ζ = 3/4*": [32, 40, 43, 47, 80, 98, 119, 127, 181, 201, 248, 374], "ζ = 9/8*": [25, 29, 42, 51, 65, 108, 118, 130, 188, 196, 252, 378], "ζ = 3/2": [-9, 23, 28, 32, 52, 119, 124, 126, 182, 194, 244, 368]}, "(ζ, ζ, 0)": {"ζ = 0": [0, 0, 0, 37, 56, 125, 126, 144, 192, 228, 251, 378], "ζ = 1/6*": [22, 33, 35, 48, 85, 105, 120, 126, 182, 206, 247, 372], "ζ = 1/4*": [26, 32, 33, 54, 91, 99, 116, 118, 179, 189, 245, 369], "ζ = 1/3*": [26, 30, 34, 54, 86, 102, 119, 123, 178, 178, 244, 368], "ζ = 1/2": [-9, 23, 28, 32, 52, 119, 124, 126, 182, 194, 244, 368]}, "(0, 0, ζ)": {"ζ = 0": [0, 0, 0, 37, 37, 126, 126, 129, 192, 192, 255, 383], "ζ = 3/8*": [4, 4, 25, 38, 38, 124, 124, 127, 192, 192, 254, 383], "ζ = 3/4*": [3, 3, 42, 42, 50, 120, 120, 120, 191, 191, 254, 382], "ζ = 9/8*": [-9, -9, 46, 46, 72, 108, 115, 115, 191, 191, 254, 382], "ζ = 3/2": [-11, -11, 47, 47, 88, 96, 113, 113, 190, 190, 253, 382]}}, "density_of_states": {"bin_width_cm-1": 20, "percent_of_modes": [1, 23, 10, 5, 4, 13, 10, 0, 3, 12, 2, 0, 8, 0, 0, 0, 0, 0, 8, 0], "percent_imaginary": 0.1}, "mean_frequency_cm-1": null, "zero_point_energy_meV_per_atom": null, "vibrational_entropy_J_per_K_mol_atoms": null, "isochoric_heat_capacity_J_per_K_mol_atoms": null}, "ground_state": {"method": "r²SCAN+rVV10", "program": "our DFT code", "energy_above_hull_meV_per_atom": 126, "magnetic_order": "none"}, "notes_on_the_results": {"notes": ["There are imaginary modes at 2 of the 4 wavevectors that were calculated. The lowest calculated mode is 11i cm⁻¹ at q = (0, 0, 3/2). It has 71% of its kinetic energy on Bi and 21% on Se, and moves the atoms mostly perpendicular to c. Bi moves furthest. So the crystal would probably distort at 0 K, unless zero-point motion prevents it. Heat can make such a structure stable, which harmonic phonons can't show.", "The sums over the modes don't count as values, since they need every mode to be real. With every imaginary mode taken as a real one of the same size, the sums over the zone give a mean frequency of 130 cm⁻¹, a zero-point energy of 24.2 meV per atom, and at 298 K an entropy of 45.4 and a heat capacity of 23.8 J/(K·mol of atoms). The lowest gap in the spectrum runs from 144 to 177 cm⁻¹."]}, "run_times": {"this_property": ["Our DFT code, r²SCAN+rVV10 single point (4 atoms, 512 k-points): 13 s on 4 vCPUs (AMD EPYC).", "Our DFT code, r²SCAN+rVV10 single point, 28 runs: from 11 s (4 atoms, 512 k-points) to 25 s (8 atoms, 256 k-points) on 16 vCPUs (AMD EPYC), summing to 7.6 min.", "Our DFT code, r²SCAN DFPT permittivity and Born charges with their ground state (4 atoms, 196 k-points, further k-points of its own for the field's response): 42 s on 4 vCPUs (AMD EPYC).", "phonopy, phonon spectrum and thermal properties from given force constants (4 atoms): 1 s on 4 vCPUs (Intel Xeon).", "phonopy, phonon density of states from given force constants (4 atoms): 1 s on 4 vCPUs (Intel Xeon).", "phonopy, phonon dispersion from given force constants (4 atoms): 1 s on 4 vCPUs (Intel Xeon).", "Together these used 2.1 vCPU-hours."]}}